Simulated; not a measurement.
{"formula": "TiNiCuIn", "space_group": "F-43m", "property": "surface energy and work function", "of": {"face": "(1 0 0)", "terminations": ["NiCu, with TiIn at 1.53 Å beneath it as cut", "TiIn, with NiCu at 1.53 Å beneath it as cut"]}, "method": {"name": "r²SCAN on a slab", "program": "dft", "known_error": "In our r²SCAN tests, work functions were 0.2 eV too low on average and up to 0.7 (37 faces of 16 crystals), and five elements' mean surface energies within 21% of measurement; compounds' are untested."}, "notes": ["The slab has no spin, so any moment that Ni would take up at the face is left out.", "The surface stress is rough: in our test on one face of a metal, it went from 0.8 to 1.9 N/m with the mesh and the thickness.", "The cut breaks 10.7 Cu–In (2.65 Å), 10.7 Ni–Cu (3.06 Å), 10.7 Ni–In (2.65 Å), 10.7 Ti–Cu (2.65 Å), 10.7 Ti–In (3.06 Å) and 10.7 Ti–Ni (2.65 Å) bonds per nm², for the two new faces together.", "The slab's two sides differ, so its energy and stress are their means, and any pair of numbers is in the order of the terminations.", "The slab is bare and stoichiometric. A learned potential (PET-OMat) chose its cut and starting positions, from which r²SCAN relaxed it, with its middle held. A reconstruction may have been missed, and no other thickness was tried."], "values": {"mean_surface_energy_J_per_m2": 2.02, "work_function_eV": [4.5, 4.22], "mean_tensile_surface_stress_averaged_over_directions_N_per_m": 2.8, "outer_atoms_move_out_from_slab_middle_A": [{"Ni": -0.18, "Cu": 0.01}, {"Ti": -0.1, "In": 0.14}]}, "structure": {"cell": {"a": 6.126}, "sites": [["Ti", "4a", 0, 0, 0], ["Ni", "4c", 0.25, 0.25, 0.25], ["Cu", "4d", 0.75, 0.75, 0.75], ["In", "4b", 0.5, 0.5, 0.5]], "relaxed_in": "r²SCAN", "starting_structure": "a calculated one from the Open Quantum Materials Database", "slab": {"atoms": 20, "thickness_A": 15.3, "surface_cell": {"a": 4.33, "b": 4.33, "gamma": 90.0}}}, "ground_state": {"method": "r²SCAN", "program": "dft", "energy_above_hull_meV_per_atom": 12, "magnetic_order": "none"}, "notes_on_the_results": {"notes": ["Another cut of this face gives 2.04 J/m², as the mean of its two sides.", "Another cut of this face gives 2.09 J/m²."]}, "run_times": {"this_property": ["The learned potential PET-OMat, first guess at the structure, which DFT may not use (4 atoms): 9 s on 4 vCPUs (AMD EPYC).", "The learned potential PET-OMat, screening and relaxations of candidate slabs, 3 runs (at most 112 atoms): from 36 s (1 face) to 1.7 min (8 faces) on 16 vCPUs (AMD EPYC), summing to 3.1 min.", "r²SCAN relaxation in a fixed cell, 6 runs (cell with vacuum): from 24 s (16 atoms, 81 k-points, 4 steps) to 3.4 min (40 atoms, 45 k-points, 6 steps) on 16 vCPUs (Intel Xeon), summing to 11 min.", "r²SCAN single point, 7 runs: from 41 s (20 atoms, 169 k-points, cell with vacuum) to 3.2 min (40 atoms, 91 k-points, cell with vacuum) on 16 vCPUs (Intel Xeon), summing to 13 min.", "r²SCAN single point, 5 runs: from 53 s (16 atoms, 169 k-points, cell with vacuum) to 2.0 min (4 atoms, 3,510 k-points) on 4 vCPUs (Intel Xeon), summing to 6.5 min.", "Together these used 7.8 vCPU-hours.", "These runs were for 6 cuts of its faces together."]}}